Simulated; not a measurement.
{"material": "LaAuBi2", "space_group": "P4/nmm (129)", "method": "Plane-wave PAW DFT in our DFT code, on a perfect, fully ordered crystal, which may really be disordered, or stable only at another pressure or temperature. The main method, r²SCAN, relaxed it at 0 K within its space group, and searched its primitive cell for a lower electronic or magnetic state. Its Fermi surface is in r²SCAN, PBEsol, LAK (the meta-GGA of Lebeda, Aschebrock and Kümmel), HSE06 and r²SCAN with spin–orbit coupling, all from that structure and any moments, with no further search. Spin–orbit coupling is left out unless it's named. The interpolated bands were cut into sheets at a row of energies, for a thermal mean at 295 K, and Chambers's formula was summed over the electrons' semiclassical orbits on them, without magnetic breakdown. Except in any section on phonons, the scattering isn't calculated. Every state is assumed to have either the same mean free path λ or the same relaxation time, whose size then cancels from the weak-field Hall coefficient. In r²SCAN, PBEsol and HSE06 the sheets are the program's coarser ones, since the run with the usual ones failed. The Hall tensors for assumed scattering in r²SCAN, PBEsol and HSE06, at 295 K, and any bands' parts of them, come instead from further runs, in which our own code summed the weak-field limit of Chambers's formula over the sheets' triangles, with no orbits. Those sheets were cut at the usual accuracy. In r²SCAN that sum took a denser row of energies, since its terms change sharply with energy.", "definitions": "The Hall tensor R is that of E = (R B) × J, and is negative for electrons. Its mean is a third of its trace. The Hall density is 1/|eR|, from that mean, and counts the carriers only for a single round pocket. ρλ is the resistivity times an equal path, and its mean is that of the mean conductivity. The Hall mobility is the size of the mean R over the mean resistivity, so in an anisotropic metal it mixes directions. It's left out where the anisotropy is extreme, or puts it above the mobility for every choice of axes. The ballistic conductance is per area of the named plane. x lies along a, y in the plane of a and b, and z at right angles to both.", "tests": "Our tests, as shares of a Hall tensor's largest component (or of 0.5e-10 m³/C, if that is more), for assumed scattering: in the main method, finer meshes and sheets moved about 4,000 metals' tensors at 0 K by a median 0.3%, about one in 100 by over 10%, and the worst by 56%. Our own sum over the triangles stands in for the orbits where the usual sheets failed, where ρλ differs over tenfold between directions, or where the tensors at 0 and 295 K lie very far apart. In PBEsol, VASP with BoltzTraP2 repeated 131 cells of up to 8 atoms within a median 2.5% for equal paths and 5% for equal times, though a tenth were over about 20% off, and the worst 73%. The finer settings moved the mean transverse magnetoresistance at 100 T nm by a median 0.3% of itself and up to 20%, where it's over 0.001%. HSE06's k-mesh is twice as coarse as the others', and neither it nor the phonons' meshes were tested.", "lab_check": "Our Hall coefficients missed their lab check, which was fixed beforehand for equal paths. In 15 nonmagnetic compounds at room temperature, two of them silicides and none an aluminide, the main method's differed from the measured ones by a median 59%, with one sign wrong, and 5 of 14 elements' signs were wrong too. For equal times the compounds' differed by 57%, with no sign wrong. With the phonons' own scattering they differed by 39%, with no sign wrong, in the 14 that gave a value. Most of the measurements are of films or were read off figures, and three doubtful ones were left out. Other studies of three of our worst misses, which we looked for only afterwards, differ from those used by up to tenfold and lie nearer to ours, so these figures may overstate our errors up to twofold.", "doubts": ["Dispersion may matter to its structure, and was left out, so any weakly bound layers or chains may lie too far apart.", "Some of these results are doubtful; see the notes after them."], "with_the_phonons'_scattering": "Its phonons weren't calculated, so its stability is unchecked too.", "Hall_coefficient_at_295_K_for_assumed_scattering_1e-10_m3_C": {"r²SCAN": {"equal_mean_free_paths": {"field along a": -0.804, "field along c": -0.393, "mean": -0.667}, "equal_relaxation_times": {"field along a": -7.67, "field along c": -1.29, "mean": -5.55}}, "PBEsol": {"equal_mean_free_paths": {"field along a": -0.813, "field along c": -0.604, "mean": -0.743}, "equal_relaxation_times": {"field along a": -6.48, "field along c": -1.3, "mean": -4.76}}, "LAK": {"equal_mean_free_paths": {"field along a": -1.37, "field along c": -0.568, "mean": -1.1}, "equal_relaxation_times": {"field along a": -7.5, "field along c": -1.53, "mean": -5.51}}, "HSE06": {"equal_mean_free_paths": {"field along a": -0.656, "field along c": -0.209, "mean": -0.507}, "equal_relaxation_times": {"field along a": -6.05, "field along c": -0.969, "mean": -4.36}}, "r²SCAN with spin–orbit coupling": {"equal_mean_free_paths": {"field along a": -17.6, "field along c": -12.4, "mean": -15.9}, "equal_relaxation_times": {"field along a": -32.8, "field along c": -14.5, "mean": -26.7}}}, "its_mean_for_equal_paths": {"sign": "All 5 methods with a value have it negative, though they share that assumption.", "range_across_methods_1e-10_m3_C": 15.4, "as_percent_of_their_mean_size": 410.0}, "from_that_mean": {"r²SCAN": {"sign": "as of electrons", "Hall_density_1e22_per_cm3": 9.35, "Hall_density_per_atom": 2.64, "Hall_mobility_for_each_nm_of_path_cm2_V_s": 0.305}, "PBEsol": {"sign": "as of electrons", "Hall_density_1e22_per_cm3": 8.4, "Hall_density_per_atom": 2.37, "Hall_mobility_for_each_nm_of_path_cm2_V_s": 0.343}, "LAK": {"sign": "as of electrons", "Hall_density_1e22_per_cm3": 5.65, "Hall_density_per_atom": 1.59, "Hall_mobility_for_each_nm_of_path_cm2_V_s": 0.504}, "HSE06": {"sign": "as of electrons", "Hall_density_1e22_per_cm3": 12.3, "Hall_density_per_atom": 3.47, "Hall_mobility_for_each_nm_of_path_cm2_V_s": 0.232}, "r²SCAN with spin–orbit coupling": {"sign": "as of electrons", "Hall_density_1e22_per_cm3": 0.393, "Hall_density_per_atom": 0.111, "Hall_mobility_for_each_nm_of_path_cm2_V_s": 4.62}}, "by_band_in_r²SCAN_for_equal_paths": {"about": "The bands near the Fermi level, upwards in energy, but for those with next to no part. Two that a screw axis sticks together on a face of the zone count as one.", "bands": [{"percent_of_the_conductivity": 0.0, "part_of_the_mean_Hall_coefficient_1e-10_m3_C": 0.029}, {"percent_of_the_conductivity": 39.1, "part_of_the_mean_Hall_coefficient_1e-10_m3_C": 7.49}, {"percent_of_the_conductivity": 60.9, "part_of_the_mean_Hall_coefficient_1e-10_m3_C": -8.19}]}, "magnetoresistance": {"about": "The rise of the resistivity in a field, in % and to no finer than 0.001, for equal paths. It depends only on the field times the path. A mean is over fields and currents along x, y and z. These values have no lab check.", "transverse_mean": {"r²SCAN": {"100 T nm": 3.3, "1000 T nm": 83.0}, "PBEsol": {"100 T nm": 3.6, "1000 T nm": 93.0}, "LAK": {"100 T nm": 3.3, "1000 T nm": 87.0}, "HSE06": {"100 T nm": 2.9, "1000 T nm": 74.0}, "r²SCAN with spin–orbit coupling": {"100 T nm": 3.1, "1000 T nm": 76.0}}, "longitudinal_mean": {"r²SCAN": {"100 T nm": 1.5, "1000 T nm": 23.0}, "PBEsol": {"100 T nm": 1.7, "1000 T nm": 26.0}, "LAK": {"100 T nm": 1.6, "1000 T nm": 24.0}, "HSE06": {"100 T nm": 1.5, "1000 T nm": 22.0}, "r²SCAN with spin–orbit coupling": {"100 T nm": 1.3, "1000 T nm": 24.0}}, "in_r²SCAN_at_100_T_nm": {"field along x": {"current along x": 1.4, "current along y": 2.4, "current along z": 3.2}, "field along y": {"current along x": 2.4, "current along y": 1.4, "current along z": 3.2}, "field along z": {"current along x": 4.1, "current along y": 4.1, "current along z": 1.7}}}, "Fermi_surface": {"r²SCAN": {"rho_lambda_1e-16_ohm_m2": {"along a": 18.0, "along c": 38.8, "mean": 21.9}, "mean_speed_1e5_m_s": 8.68, "ballistic_conductance_1e15_S_m2": {"(001)": 0.219, "(100)": 0.405, "(110)": 0.358, "(101)": 0.386, "(111)": 0.35}}, "PBEsol": {"rho_lambda_1e-16_ohm_m2": {"along a": 18.0, "along c": 37.0, "mean": 21.7}, "mean_speed_1e5_m_s": 8.04, "ballistic_conductance_1e15_S_m2": {"(001)": 0.231, "(100)": 0.408, "(110)": 0.362, "(101)": 0.387, "(111)": 0.353}}, "LAK": {"rho_lambda_1e-16_ohm_m2": {"along a": 18.2, "along c": 36.8, "mean": 21.9}, "mean_speed_1e5_m_s": 8.88, "ballistic_conductance_1e15_S_m2": {"(001)": 0.226, "(100)": 0.401, "(110)": 0.355, "(101)": 0.383, "(111)": 0.348}}, "HSE06": {"rho_lambda_1e-16_ohm_m2": {"along a": 18.0, "along c": 38.0, "mean": 21.8}, "mean_speed_1e5_m_s": 9.93, "ballistic_conductance_1e15_S_m2": {"(001)": 0.222, "(100)": 0.404, "(110)": 0.359, "(101)": 0.387, "(111)": 0.351}}, "r²SCAN with spin–orbit coupling": {"rho_lambda_1e-16_ohm_m2": {"along a": 27.8, "along c": 65.2, "mean": 34.4}, "mean_speed_1e5_m_s": 6.51, "ballistic_conductance_1e15_S_m2": {"(001)": 0.145, "(100)": 0.255, "(110)": 0.243, "(101)": 0.24, "(111)": 0.234}}}, "at_0_K": {"Hall_coefficient_1e-10_m3_C": {"r²SCAN": {"equal_mean_free_paths": {"field along a": -3.0, "field along c": -1.31, "mean": -2.44}, "equal_relaxation_times": {"field along a": -8.1, "field along c": -1.5, "mean": -5.9}}}, "largest_change_of_a_component_with_finer_meshes_and_sheets_in_r²SCAN": {"equal_mean_free_paths": {"1e-10_m3_C": 0.26, "percent_of_the_largest_component": 8.7}, "equal_relaxation_times": {"1e-10_m3_C": 0.12, "percent_of_the_largest_component": 1.5}}}, "copper_calculated_likewise": {"Hall_coefficient_at_295_K_1e-10_m3_C": {"with_the_phonons'_scattering": {"r²SCAN": -0.399, "PBEsol": -0.389, "RPBE": -0.477}, "equal_mean_free_paths": {"r²SCAN": -0.357, "PBEsol": -0.358, "LAK": -0.35, "HSE06": -0.375}, "equal_relaxation_times": {"r²SCAN": -0.452, "PBEsol": -0.453, "LAK": -0.444, "HSE06": -0.472}}, "transverse_magnetoresistance_at_100_T_nm_percent": {"r²SCAN": 0.027, "PBEsol": 0.027, "LAK": 0.027, "HSE06": 0.028}}, "structure_in_r²SCAN": {"conventional_cell": {"lengths_A": [4.6971, 4.6971, 10.2227], "angles_deg": [90.0, 90.0, 90.0]}, "primitive_vectors_A": [[4.6971, 0.0, 0.0], [0.0, 4.6971, 0.0], [0.0, 0.0, 10.2227]], "fractional_sites": [["La", 0.5, 0.0, 0.2374], ["La", 0.0, 0.5, 0.7626], ["Au", 0.0, 0.0, 0.0], ["Au", 0.5, 0.5, 0.0], ["Bi", 0.0, 0.0, 0.5], ["Bi", 0.5, 0.5, 0.5], ["Bi", 0.5, 0.0, 0.8216], ["Bi", 0.0, 0.5, 0.1784]]}, "notes_on_the_results": {"doubts": ["At 0 K, finer settings move r²SCAN's Hall tensor for equal paths by over 5% of its largest component.", "In r²SCAN its bands' parts of the mean Hall coefficient for equal paths nearly cancel, so unequal scattering could change even its sign.", "In r²SCAN its ρλ differs 2.2-fold between directions, so a polycrystal's Hall coefficient can lie far from this mean.", "In PBEsol and HSE06 the Hall tensor's terms change sharply with energy, which our row of energies may not resolve, so at 295 K it may be 10% off or more."]}, "run_times": ["r²SCAN relaxation of the crystal, with a search for lower electronic states, in our DFT code (8 atoms): 145 s on 32 vCPUs (AMD EPYC 9755).", "r²SCAN Fermi sheets at 295 K, with their orbits in a magnetic field, in our DFT code, in which at least one calculation stopped for want of memory: 80 s on 16 vCPUs (Intel Xeon).", "r²SCAN Fermi sheets at 295 K, with their orbits in a magnetic field, in our DFT code (8 atoms): 88 s on 16 vCPUs (Intel Xeon).", "r²SCAN Fermi sheets at 0 K, with their orbits in a magnetic field, in our DFT code, 2 runs (8 atoms): 22 to 98 s each on 16 vCPUs (Intel Xeon).", "PBEsol Fermi sheets at 295 K, with their orbits in a magnetic field, in our DFT code, in which at least one calculation stopped for want of memory: 31 s on 16 vCPUs (AMD EPYC).", "PBEsol Fermi sheets at 295 K, with their orbits in a magnetic field, in our DFT code (8 atoms): 66 s on 16 vCPUs (AMD EPYC 9755).", "LAK Fermi sheets at 295 K, with their orbits in a magnetic field, in our DFT code (8 atoms): 144 s on 16 vCPUs (AMD EPYC).", "HSE06 Fermi sheets at 295 K, with their orbits in a magnetic field, in our DFT code, in which at least one calculation stopped for want of memory: 188 s on 16 vCPUs (AMD EPYC 9755).", "HSE06 Fermi sheets at 295 K, with their orbits in a magnetic field, in our DFT code (8 atoms): 81 s on 16 vCPUs (Intel Xeon).", "r²SCAN with spin–orbit coupling Fermi sheets at 295 K, with their orbits in a magnetic field, in our DFT code (8 atoms): 177 s on 16 vCPUs (AMD EPYC).", "r²SCAN Fermi sheets at 295 K, for the sum over their triangles, in our DFT code, 2 runs (8 atoms): 323 to 448 s each on 16 vCPUs (AMD EPYC).", "PBEsol Fermi sheets at 295 K, for the sum over their triangles, in our DFT code (8 atoms): 230 s on 16 vCPUs (Intel Xeon).", "HSE06 Fermi sheets at 295 K, for the sum over their triangles, in our DFT code (8 atoms): 681 s on 16 vCPUs (Intel Xeon)."]}